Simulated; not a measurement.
{"series": "Co adatoms on Co(0001), with a pseudomorphic cap beneath them", "what_changes": "the cap", "about": "These values are gathered from the members' own records, and the series may have further members that aren't given here. A pair of members is compared in the methods that have both. The methods disagree on it if two put it in opposite orders, each by more than any stated margin, and it's otherwise too close to tell if one is within that margin. Signs are counted likewise. A percentage is null where the mean size is within the margin. Agreement between methods doesn't show that they're right.", "quantities": [{"quantity": "barrier for hopping, in the easiest direction, in eV", "methods_and_checks": [{"for": ["none"], "about": "Plane-wave PAW in the DFT code. Sites and paths were searched on a learned potential that was corrected to each member's first method, and were converged in every semilocal one, while any hybrid's values are single points. A barrier for hopping is the highest saddle on the lowest route that was found from the adatom's lowest site to a copy of it, less that site's energy. On flat faces, mostly of metals, r²SCAN+rVV10's barriers have a median error of 26% against 87 measurements, which misses our mark of 20%."}, {"for": ["1 Ni layer", "2 Ni layers", "1 Cu layer", "2 Cu layers"], "about": "Plane-wave PAW in the DFT code. Sites and paths were searched on a learned potential that was corrected to each member's first method, and were converged in every semilocal one, while any hybrid's values are single points. A barrier for hopping is the highest saddle on the lowest route that was found from the adatom's lowest site to a copy of it, less that site's energy. On flat faces, mostly of metals, r²SCAN+rVV10's barriers have a median error of 26% against 87 measurements, which misses our mark of 20%. No strained, capped, alloyed or partly covered metal was among them."}], "members": [{"member": "none", "RPBE": 0.129, "r²SCAN+rVV10": 0.067}, {"member": "1 Ni layer", "RPBE": 0.1, "r²SCAN+rVV10": 0.047}, {"member": "2 Ni layers", "RPBE": 0.093, "r²SCAN+rVV10": 0.073}, {"member": "1 Cu layer", "RPBE": 0.03, "r²SCAN+rVV10": 0.017}, {"member": "2 Cu layers", "RPBE": 0.015, "r²SCAN+rVV10": 0.017}], "agreement": {"margin": 0.02, "r²SCAN+rVV10 against RPBE": {"on_each_member's_sign": {"agree": 3, "disagree": 0, "too_close_to_tell": 2}, "on_each_pair's_order": {"agree": 6, "disagree": 0, "too_close_to_tell": 4}, "mean_difference": -0.0292, "mean_absolute_difference_as_percent_of_the_mean_size": 40.9, "mean_absolute_difference_in_changes_between_members_as_percent_of_their_mean_size": 56.4}}}, {"quantity": "adsorption energy, in eV", "methods_and_checks": ["Plane-wave PAW in the DFT code. Sites and paths were searched on a learned potential that was corrected to each member's first method, and were converged in every semilocal one, while any hybrid's values are single points. An adsorption energy is from the clean slab and the free atom, and is negative where the atom binds. Against 26 measured adsorption energies of metal atoms, nearly all on metals, r²SCAN+rVV10's median error is 26% (0.53 eV; always guessing the measured median gives 15%), and it binds too strongly in 21. That misses our mark of 10%."], "members": [{"member": "none", "RPBE": -3.358, "r²SCAN+rVV10": -3.978}, {"member": "1 Ni layer", "RPBE": -2.965, "r²SCAN+rVV10": -3.493}, {"member": "2 Ni layers", "RPBE": -3.2, "r²SCAN+rVV10": -3.677}, {"member": "1 Cu layer", "RPBE": -2.49, "r²SCAN+rVV10": -3.273}, {"member": "2 Cu layers", "RPBE": -2.356, "r²SCAN+rVV10": -3.088}], "agreement": {"margin": 0.02, "r²SCAN+rVV10 against RPBE": {"on_each_member's_sign": {"agree": 5, "disagree": 0}, "on_each_pair's_order": {"agree": 10, "disagree": 0}, "mean_difference": -0.628, "mean_absolute_difference_as_percent_of_the_mean_size": 21.9, "mean_absolute_difference_in_changes_between_members_as_percent_of_their_mean_size": 30.1}}}]}